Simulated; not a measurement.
{"material": "A free film of tetragonal (P4₂/nmc) Hf0.5Zr0.5O2 with (001) faces, 6 layers of cations thick, at its crystal's own lattice, with 1 × (O replaced by 2 F) on each face of the cell", "series": ["A free film of tetragonal (P4₂/nmc) Hf0.5Zr0.5O2 with (001) faces, 6 layers of cations thick, at its crystal's own lattice, with both faces ended alike. What changes is the ending.", "A free film of a compound in the phase tetragonal (P4₂/nmc) with (001) faces, 6 layers of cations thick, at its crystal's own lattice, with 1 × (O replaced by 2 F) on each face of the cell. What changes is the compound.", "A free film of Hf0.5Zr0.5O2 with faces that come from the fluorite cube's {100}, 6 layers of cations thick, at its crystal's own lattice, with 1 × (O replaced by 2 F) on each face of the cell. What changes is the phase and its face.", "A free film of tetragonal (P4₂/nmc) Hf0.5Zr0.5O2 with (001) faces, 6 layers of cations thick, at its crystal's own lattice, with n × (O replaced by 2 F) on each face of the cell. What changes is the number n."], "method": "Plane-wave PAW DFT in VASP 6.6.1, with static nuclei and a 600 eV cutoff, on a neutral periodic film of Zr6Hf6O22F4 with 14 Å of vacuum and a dipole correction. It was cut from the crystal's r²SCAN+rVV10 structure (indexed on a cell of 3.580, 3.580 and 5.181 Å at 90.0°, 90.0° and 90.0°), with a face of 5.063 × 5.063 Å at 90.0°. Hf and Zr fill alternate planes, which cross the film. Energies are on a 2×2 k-mesh that is shifted off Γ. Levels are on a 2×2 one with Γ, which can miss a band's edge, and so are HSE06's energies, as differences from r²SCAN+rVV10's. One-shot HSE06 is HSE06's energy and levels on r²SCAN+rVV10's orbitals, without self-consistency. There is no vibrational energy, substrate or electrode. The learned potential PET-MAD, with an electrostatic term of ours, relaxed 429 arrangements of a face on 1 cut of the crystal, with the inside held, and then 49 whole films. It also relaxed 1 start made from the forms that like films take at another thickness or strain, in a smaller cell or in a like compound, or from its own with Hf and Zr exchanged. With steps from PET-MAD, r²SCAN+rVV10 relaxed 7 structures, and this is the lowest. The others ended +0.01, +0.03, +0.29, +0.31, +0.39 and +0.58 eV from it. One that only DFT keeps may have little or no barrier against leaving its phase. No larger cell was searched, and no other phase unless this film or a like one fell into it. Every atom was free, with no symmetry. The other functionals' values are single points on that structure and on its crystal's. By our own marks, a film keeps its phase if at most a twentieth of its middle layers' bonds break, as few are new, and as vectors they lie within 0.3 Å of the crystal's on average, and keep 40% of the differences between their lengths. A bond that moves by over 1.2 Å counts as broken.", "known_errors": ["We have no measured energy for this sort of ending.", "The crystals' ionisation energies in HSE06, one-shot or self-consistent, against 9 from photoemission on oxides and GaN: 7% off on average (our mark is 10%), and 3 are too large in size; the changes between them are 71% off (mark 50%), and 24 of 27 go the right way. This missed our marks.", "A search with twice the effort, from another seed, found a lower form, by over 0.02 J/m², in 3 of 34 films with an ending or moved ions that keep their phase. The largest gain was 0.09 J/m², or 8% of their mean surface energy.", "The records give the forms so found, but a film with no such start may have missed as much.", "In PBEsol, Quantum ESPRESSO's energies for each area differ from VASP's by 1.1% on average, in 82 of our bare films.", "On average over the 306 of our bare Hf0.5Zr0.5O2 films that had both, one-shot HSE06 differs from self-consistent HSE06 by 0.2% in the energy for each area, +0.05 eV (+0.6%) in the ionisation energy and +0.13 eV (+2.4%) in the gap."], "doubts": ["Some of these results are doubtful; see the notes after them."], "thickness_at_the_crystal's_density_nm": 1.55, "r²SCAN+rVV10_phase": "Of the 48 bonds that its middle has as cut, it has broken 6, and it has made 0 new. As vectors they lie 0.56 Å from the crystal's, and have 155% of the differences between their lengths. The coordination there is 6.6. So it has left its phase, as it was cut. Of the compound's crystals that we calculated, each turned and strained to fit, the nearest to its middle is monoclinic (P2₁/c), with the atoms a root-mean-square 0.17 Å off, and the next is non-polar orthorhombic (Pbcn), at 0.33 Å. That is no close fit.", "energies": {"about": "The film's energy over that of its crystal and the gases, for the area of its two faces, so it's their mean. The cell takes up 4 HF and gives off 2 H2O, as free molecules at 0 K.", "excess_energy_J_per_m2": {"r²SCAN+rVV10": -0.13, "r²SCAN": -0.381, "PBEsol": -0.301, "LDA": -0.242, "one-shot HSE06": -0.444, "HSE06": -0.442}, "the_compound's_usual_phase": "monoclinic (P2₁/c)", "the_film's_energy_over_that_phase's_crystal_and_the_gases_meV_per_cation": {"r²SCAN+rVV10": 59.9, "r²SCAN": 12.2, "PBEsol": 26.3, "LDA": 19.9, "one-shot HSE06": 7.2, "HSE06": 6.3}, "its_own_crystal's_part_of_that_meV_per_cation": {"r²SCAN+rVV10": 94.5, "r²SCAN": 113.7, "PBEsol": 106.7, "LDA": 84.5, "one-shot HSE06": 125.5, "HSE06": 124.3}, "coverage": "3.90 × (O replaced by 2 F) per nm²", "energy_of_the_change_from_the_bare_film_eV": {"for": "each (O replaced by 2 F)", "r²SCAN+rVV10": -2.931, "r²SCAN": -2.892, "PBEsol": -2.714, "LDA": -3.114, "one-shot HSE06": -2.786, "HSE06": -2.785, "methods_agree_on_the_sign": "yes"}}, "r²SCAN+rVV10_stress": {"about": "The film's stress beyond its crystal's, as the mean of its two faces. It's positive where a face would shrink, and x is along the cell's first axis.", "excess_stress_N_per_m": {"xx": -5.48, "yy": -4.66, "xy": -1.56}}, "levels_eV": {"the_top's_vacuum_over_the_bottom's": {"r²SCAN+rVV10": 0.0, "r²SCAN": 0.0, "PBEsol": 0.0, "LDA": 0.0, "HSE06": 0.0}, "about_the_edges": "Against the vacuum beside each face. The film's own edges are its last filled and first empty levels, wherever in the film they lie.", "the_film's_own_edges": {"r²SCAN+rVV10": {"top": {"ionisation_energy": 8.14, "electron_affinity": 3.59}, "bottom": {"ionisation_energy": 8.14, "electron_affinity": 3.6}, "gap": 4.55}, "one-shot HSE06": {"top": {"ionisation_energy": 8.94, "electron_affinity": 3.12}, "bottom": {"ionisation_energy": 8.94, "electron_affinity": 3.13}, "gap": 5.82}, "HSE06": {"top": {"ionisation_energy": 8.94, "electron_affinity": 3.25}, "bottom": {"ionisation_energy": 8.94, "electron_affinity": 3.25}, "gap": 5.7}}}, "r²SCAN+rVV10_structure": {"about": "Coordinations are Hoppe's effective ones, with their weighted bond lengths. An anion's charge is Bader's, with its hydrogens'. A face's anions are those down to 1.2 Å under its outer layer of cations.", "space_group_within_0.05_A": "P-1", "its_cut_leaves_two_like_faces": true, "the_crystal": {"coordination": 6.7, "bond_A": 2.15, "bader_charge_e": 2.68, "anions": ["8 O on 4 cations at 2.22 Å, -1.34 e"]}, "layers_of_cations_from_the_top": {"coordination": [6.1, 6.6, 6.6, 6.6, 6.6, 6.1], "bond_A": [2.076, 2.116, 2.118, 2.118, 2.116, 2.076], "bader_charge_e": [2.67, 2.66, 2.66, 2.66, 2.66, 2.67]}, "spacings_between_them_A": [2.664, 2.677, 2.664, 2.677, 2.665], "their_changes_from_the_crystal's_percent": [2.9, 3.3, 2.8, 3.3, 2.9], "each_face's_anions_and_any_foreign_ones_inside": {"top": ["2 F on 2 cations at 2.11 Å, -0.75 e", "1 O on 2 cations at 1.94 Å, -1.17 e", "1 O on 3 cations at 2.09 Å, -1.32 e"], "bottom": ["2 F on 2 cations at 2.11 Å, -0.75 e", "1 O on 2 cations at 1.94 Å, -1.17 e", "1 O on 3 cations at 2.09 Å, -1.32 e"]}, "cell_A": [[5.063, 0.0, 0.0], [0.0, 5.063, 0.0], [0.0, 0.0, 29.9]], "fractional_positions": {"F": "0.7571 0.9443 0.7657; 0.6997 0.4310 0.7474; 0.2998 0.0704 0.2526; 0.2425 0.5570 0.2343", "O": "0.2481 0.0176 0.7575; 0.1883 0.4976 0.7053; 0.7444 0.8766 0.6819; 0.2464 0.9636 0.6719; 0.7978 0.3465 0.6578; 0.3033 0.4145 0.6132; 0.7597 0.7872 0.5939; 0.2470 0.8815 0.5837; 0.7007 0.2578 0.5664; 0.1960 0.3268 0.5230; 0.7477 0.7051 0.5049; 0.2518 0.7963 0.4951; 0.8036 0.1745 0.4770; 0.2989 0.2435 0.4336; 0.7526 0.6199 0.4163; 0.2398 0.7142 0.4061; 0.6962 0.0869 0.3868; 0.2018 0.1549 0.3422; 0.7532 0.5379 0.3281; 0.2551 0.6249 0.3181; 0.8112 0.0039 0.2947; 0.7515 0.4839 0.2425", "Zr": "0.4597 0.7587 0.7279; 0.5441 0.0972 0.6267; 0.4588 0.5739 0.5515; 0.5408 0.9275 0.4485; 0.4555 0.4042 0.3733; 0.5398 0.7428 0.2721", "Hf": "0.9708 0.1669 0.7185; 0.0358 0.6535 0.6414; 0.9614 0.0094 0.5376; 0.0382 0.4920 0.4624; 0.9638 0.8479 0.3586; 0.0287 0.3346 0.2815"}}, "notes_on_the_results": {"doubts": ["This film has left the phase that it was cut from, so its values are those of what it became, and its energy for each area isn't that phase's surface energy. ", "The bare film that its change counts from is only metastable, 0.13 J/m² over one that has left the phase, in r²SCAN+rVV10."]}, "run_times": ["a crystal's r²SCAN+rVV10 relaxation in VASP, with steps from PET-MAD, 6 runs (12 to 24 atoms): 246 to 776 s each on 16 vCPUs (AMD EPYC, Intel Xeon).", "a search of the faces with the learned potential PET-MAD, 5 runs (36 to 38 atoms): 131 to 476 s each on 16 vCPUs (AMD EPYC, Intel Xeon).", "a film's r²SCAN+rVV10 relaxation in VASP, with steps from PET-MAD, 10 runs (36 to 38 atoms): 486 to 2,141 s each on 16 vCPUs (AMD EPYC, Intel Xeon).", "relaxations with the learned potential PET-MAD, 4 runs (36 to 38 atoms): 30 to 50 s each on 8 vCPUs (AMD EPYC, Intel Xeon).", "a film's single points in VASP, in r²SCAN+rVV10, r²SCAN, PBEsol and the LDA, with Bader's charges by critic2, 2 runs (36 to 38 atoms): 443 to 840 s each on 16 vCPUs (AMD EPYC, Intel Xeon).", "a film's one-shot HSE06 single point in VASP, after one in r²SCAN+rVV10, 2 runs (36 to 38 atoms): 294 to 572 s each on 16 vCPUs (AMD EPYC, Intel Xeon).", "a film's HSE06 single point in VASP, after one in r²SCAN+rVV10, 2 runs (36 to 38 atoms): 1,664 to 3,224 s each on 32 vCPUs (AMD EPYC).", "a crystal's single points in VASP, in r²SCAN+rVV10, r²SCAN, PBEsol and the LDA, with Bader's charges by critic2 (12 atoms): 248 s on 8 vCPUs (AMD EPYC).", "a crystal's one-shot HSE06 single point in VASP, after one in r²SCAN+rVV10, 3 runs (12 atoms): 81 to 210 s each on 8 vCPUs (AMD EPYC, Intel Xeon).", "a crystal's HSE06 single point in VASP, after one in r²SCAN+rVV10 (12 atoms): 675 s on 16 vCPUs (Intel Xeon).", "a crystal's single points in VASP, in r²SCAN+rVV10, r²SCAN, PBEsol and the LDA, with Bader's charges by critic2, 2 runs (12 atoms): 173 to 322 s each on 16 vCPUs (AMD EPYC).", "a crystal's HSE06 single point in VASP, after one in r²SCAN+rVV10, 2 runs (12 atoms): 929 to 1,225 s each on 32 vCPUs (AMD EPYC).", "a molecule's r²SCAN+rVV10 relaxation in VASP, and its single points in the other functionals, 2 runs (2 to 3 atoms): 457 to 496 s each on 16 vCPUs (AMD EPYC)."]}